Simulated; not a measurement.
{"material": "amorphous Ti₀.₈Hf₀.₂O₂ on monolayer WS₂", "family": "amorphous insulators on monolayer channels", "design": {"channel": "WS2", "host": "Ti", "guest": "Hf", "share": 0.2, "nitrogen": 0}, "what": "one periodic stack of amorphous Ti₀.₈Hf₀.₂O₂ and monolayer WS₂, with two interfaces", "formula": "Hf8Ti32W12H8O84S24", "method": "A stack is periodic, with one perfect trigonal prismatic sheet of 12 formula units between the two faces of a film of the insulator. The film was melted and quenched alone by the learned potential PET-MAD, with every mass set to 25 u, and four hydrogens on each face, which extra anions balance (two H₂O in an oxide). Restraints kept it within 21 Å, the anions apart, and each hydrogen on an anion near its face. That potential, with D3's dispersion, laid the sheet on the film and set the stack's height. Then r²SCAN+rVV10 relaxed its atoms for up to about eight steps at Γ, and r²SCAN at one other k-point lined up the sheet and the film's middle by the potentials at their atoms. The insulator's edges are medians over 6 cells of the glass alone, which PET-MAD quenched and r²SCAN relaxed. They are from PBE0 with 1/ε∞ of exact exchange, in one snapshot of PET-MAD's zero-point and 300 K vibrations. The sheet is cut from the 2H crystal, as r²SCAN+rVV10 relaxes that. Its edges are the free sheet's in HSE06, each moved as spin–orbit coupling moves r²SCAN's. The code is our DFT code, but for the crystal, the spin–orbit shifts and the glass's ε∞, which are VASP's.", "check_against_measurements": {"summary": "This method failed its check, against 20 barriers for holes by photoemission on MoS₂ and WS₂ of one or more layers. A change of insulator was 1.31 eV off (root mean square), where 0.5 was allowed and predicting no change gives 1.28. The values were 1.0 eV off, and the worst, one each of TiO₂ and ZnO, 2.5 eV. Three changes of channel on silica were 0.95 eV off, against 0.57. Six conduction edges by internal photoemission were from 0.4 eV too low to 1.4 eV too high. These figures are from before hydrogen was tethered to the anions in the melt. The channel's gap, which the barrier for electrons subtracts, is unchecked, as are the density, the permittivity and the bonds.", "properties": {}}, "caveats": ["The barriers rest on the dipoles of the film's faces, which the potential and the assumed amount of hydrogen set, and the standard errors leave that out. The potential feels no long-range field, and nothing keeps a film unpolarised. So a stack's barriers are for the film's middle, between faces whose own can differ by 2 eV. An insulator that is grown on a sheet may meet it quite differently, and its screening of the sheet's gap isn't included.", "A stack has a gap if r²SCAN gives it over 0.3 eV at its one k-point. The others are averaged in, and the mean is unsound if they are the majority.", "By our own rule, a cell is partly crystallised if its cations' strongest Bragg peak is over half a perfect crystal's. Glassy ones have 0.15 to 0.4 of it, and some lie between.", "The hybrid's gaps of these glasses can miss those of real films by about 2 eV either way. Silica's is 9.9 eV against a measured 8.9 (Afanas'ev and Stesmans, 2000).", "The quick quench leaves defects in some films, such as molecules of water, or silicon with under four anions."], "this_stack": {"electron_barrier_ev": -0.001, "hole_barrier_ev": 2.717, "r2scan_gap_at_one_k_point_ev": 1.377}, "mean_of_all_stacks": {"electron_barrier_ev": 0.194, "hole_barrier_ev": 2.522, "percent_with_a_gap": 100.0}, "partly_crystallised": false, "strongest_bragg_peak_of_the_cations": 0.33, "closest_pair_across_without_hydrogen": {"atoms": "S–O", "angstrom": 2.82}, "hydrogens_on_no_anion": 0, "quench_ps": 14.1, "structure_from_learned_potential": {"lattice_angstrom": [[10.97, 0.0, 0.0], [-5.485, 9.5, 0.0], [0.0, 0.0, 24.941]], "sites_fractional": [["W", 0.166, 0.6522, 0.0592], ["S", 0.8326, 0.3184, 0.996], ["S", 0.8341, 0.3202, 0.1204], ["W", 0.3324, 0.985, 0.0596], ["S", 0.9996, 0.6534, 0.9965], ["S", 0.9991, 0.6518, 0.122], ["W", 0.1654, 0.1517, 0.0594], ["S", 0.8304, 0.816, 0.9981], ["S", 0.8323, 0.8188, 0.1227], ["W", 0.3328, 0.4854, 0.0594], ["S", 0.9986, 0.1506, 0.9968], ["S", 0.9982, 0.1522, 0.1217], ["W", 0.4986, 0.8179, 0.059], ["S", 0.1666, 0.4857, 0.9965], ["S", 0.1654, 0.4851, 0.1217], ["W", 0.4995, 0.3187, 0.0595], ["S", 0.1649, 0.9845, 0.9974], ["S", 0.1657, 0.9857, 0.1221], ["W", 0.6648, 0.6508, 0.0603], ["S", 0.3325, 0.3178, 0.9968], ["S", 0.3322, 0.3181, 0.1217], ["W", 0.8317, 0.9841, 0.0595], ["S", 0.4998, 0.6516, 0.9968], ["S", 0.4984, 0.6526, 0.1224], ["W", 0.6666, 0.1519, 0.059], ["S", 0.3326, 0.8196, 0.9965], ["S", 0.3328, 0.819, 0.1218], ["W", 0.8328, 0.4858, 0.0588], ["S", 0.5, 0.1521, 0.9973], ["S", 0.5001, 0.1522, 0.1218], ["W", 0.9983, 0.8179, 0.0598], ["S", 0.6652, 0.4853, 0.9968], ["S", 0.6662, 0.4842, 0.1223], ["W", 0.9996, 0.3189, 0.0587], ["S", 0.6662, 0.9847, 0.9964], ["S", 0.6648, 0.9846, 0.1209], ["O", 0.1925, 0.8831, 0.5089], ["O", 0.1197, 0.2888, 0.7304], ["O", 0.1035, 0.9139, 0.6094], ["O", 0.0254, 0.8868, 0.4101], ["O", 0.7727, 0.9483, 0.2342], ["O", 0.9281, 0.6696, 0.3301], ["Ti", 0.0945, 0.4889, 0.4994], ["Ti", 0.002, 0.8977, 0.6671], ["Ti", 0.7963, 0.8601, 0.2922], ["Ti", 0.4868, 0.0749, 0.8438], ["Ti", 0.9464, 0.2933, 0.373], ["O", 0.3781, 0.9852, 0.6499], ["O", 0.8103, 0.8296, 0.632], ["Hf", 0.1263, 0.5626, 0.6581], ["O", 0.5621, 0.1034, 0.3027], ["O", 0.4559, 0.8843, 0.5564], ["Ti", 0.057, 0.0738, 0.4168], ["O", 0.6227, 0.5437, 0.6702], ["O", 0.0076, 0.0688, 0.6725], ["O", 0.4542, 0.3919, 0.3858], ["O", 0.5349, 0.9587, 0.8697], ["Ti", 0.6671, 0.2659, 0.3466], ["O", 0.4894, 0.8805, 0.2545], ["Ti", 0.5002, 0.5238, 0.4425], ["Ti", 0.1696, 0.2674, 0.6654], ["Ti", 0.0056, 0.9377, 0.8295], ["O", 0.4078, 0.1332, 0.544], ["Ti", 0.3692, 0.1845, 0.3891], ["Ti", 0.2894, 0.0929, 0.7564], ["O", 0.2546, 0.521, 0.5329], ["O", 0.8839, 0.1827, 0.3008], ["O", 0.9543, 0.0686, 0.8025], ["O", 0.0219, 0.4579, 0.4273], ["Ti", 0.6992, 0.0432, 0.2673], ["O", 0.552, 0.6885, 0.7297], ["O", 0.1168, 0.3892, 0.3364], ["Hf", 0.6363, 0.9507, 0.4128], ["O", 0.2025, 0.2015, 0.3706], ["O", 0.114, 0.9236, 0.7283], ["Hf", 0.5891, 0.1365, 0.5172], ["O", 0.6959, 0.3414, 0.4984], ["O", 0.6976, 0.6752, 0.279], ["O", 0.8657, 0.2675, 0.7758], ["O", 0.7177, 0.0702, 0.4838], ["O", 0.3375, 0.5204, 0.4196], ["O", 0.3991, 0.3693, 0.4902], ["O", 0.9959, 0.2091, 0.4256], ["O", 0.9948, 0.5686, 0.5299], ["Ti", 0.7033, 0.8093, 0.7738], ["O", 0.0971, 0.3691, 0.632], ["O", 0.8374, 0.1789, 0.6737], ["O", 0.9734, 0.3099, 0.529], ["O", 0.3895, 0.0163, 0.779], ["O", 0.5564, 0.7504, 0.4559], ["O", 0.6346, 0.2495, 0.833], ["Ti", 0.4961, 0.6229, 0.664], ["O", 0.8743, 0.0898, 0.5877], ["O", 0.3574, 0.0849, 0.8906], ["Hf", 0.9001, 0.099, 0.5089], ["O", 0.0891, 0.1026, 0.4907], ["O", 0.4813, 0.9831, 0.455], ["O", 0.243, 0.208, 0.5867], ["Hf", 0.4161, 0.7111, 0.5149], ["O", 0.7729, 0.9671, 0.728], ["O", 0.9495, 0.9355, 0.8977], ["O", 0.7595, 0.5552, 0.5857], ["Ti", 0.5915, 0.5318, 0.3257], ["O", 0.7439, 0.1553, 0.3828], ["O", 0.3005, 0.0059, 0.3552], ["Ti", 0.4067, 0.8485, 0.6268], ["O", 0.6644, 0.6378, 0.3916], ["O", 0.2072, 0.8403, 0.2788], ["Ti", 0.2872, 0.1999, 0.5174], ["O", 0.5534, 0.2317, 0.4016], ["Ti", 0.8796, 0.269, 0.6086], ["O", 0.5891, 0.892, 0.6469], ["Hf", 0.2764, 0.8782, 0.4379], ["O", 0.8428, 0.9573, 0.4258], ["O", 0.4387, 0.2805, 0.7618], ["O", 0.5191, 0.2764, 0.6349], ["O", 0.2572, 0.7029, 0.4726], ["O", 0.7018, 0.1927, 0.5837], ["O", 0.4151, 0.5068, 0.3071], ["O", 0.8725, 0.528, 0.8011], ["O", 0.6935, 0.916, 0.333], ["O", 0.2011, 0.1053, 0.8194], ["O", 0.1859, 0.7227, 0.6061], ["O", 0.6621, 0.593, 0.4956], ["Ti", 0.7776, 0.9891, 0.6526], ["O", 0.2917, 0.0954, 0.4488], ["Ti", 0.3554, 0.1269, 0.6193], ["Ti", 0.284, 0.4128, 0.3589], ["O", 0.9109, 0.4522, 0.6367], ["O", 0.6477, 0.8331, 0.8334], ["Ti", 0.9656, 0.5732, 0.3889], ["O", 0.3647, 0.4299, 0.6733], ["O", 0.9139, 0.6873, 0.6865], ["O", 0.437, 0.8587, 0.368], ["O", 0.0906, 0.829, 0.8308], ["O", 0.5437, 0.6686, 0.5815], ["O", 0.7192, 0.1689, 0.2161], ["O", 0.7844, 0.8707, 0.5218], ["O", 0.9847, 0.9354, 0.3082], ["O", 0.3449, 0.662, 0.6565], ["Ti", 0.0695, 0.8393, 0.3356], ["Ti", 0.3994, 0.9301, 0.3127], ["Ti", 0.9304, 0.1586, 0.7484], ["O", 0.8643, 0.5977, 0.4397], ["O", 0.6195, 0.3861, 0.3095], ["Ti", 0.7824, 0.5191, 0.6591], ["Ti", 0.0812, 0.7749, 0.5573], ["O", 0.8626, 0.7879, 0.7845], ["O", 0.8609, 0.4054, 0.3483], ["Hf", 0.8163, 0.7673, 0.4518], ["Ti", 0.7293, 0.7241, 0.5688], ["Ti", 0.7991, 0.5218, 0.5144], ["O", 0.9133, 0.7478, 0.524], ["Ti", 0.4888, 0.3557, 0.6958], ["O", 0.695, 0.3836, 0.7145], ["O", 0.2879, 0.1707, 0.6843], ["Hf", 0.0089, 0.7093, 0.7668], ["O", 0.1409, 0.735, 0.3833], ["Ti", 0.7612, 0.3522, 0.7812], ["O", 0.1122, 0.6276, 0.7282], ["H", 0.9555, 0.2349, 0.2743], ["H", 0.673, 0.2238, 0.2149], ["H", 0.4783, 0.7878, 0.2515], ["H", 0.1756, 0.77, 0.251], ["H", 0.263, 0.1103, 0.8506], ["H", 0.8814, 0.9667, 0.8994], ["H", 0.5828, 0.9014, 0.8558], ["H", 0.2899, 0.9982, 0.9077]]}, "structure_after_r2scan": {"lattice_angstrom": [[10.97, 0.0, 0.0], [-5.485, 9.5, 0.0], [0.0, 0.0, 24.941]], "sites_fractional": [["W", 0.1729, 0.6444, 0.0606], ["S", 0.8402, 0.3114, 0.9972], ["S", 0.842, 0.3132, 0.1223], ["W", 0.3399, 0.9777, 0.061], ["S", 0.0065, 0.6452, 0.9976], ["S", 0.0063, 0.6437, 0.1238], ["W", 0.1731, 0.1443, 0.061], ["S", 0.8374, 0.8082, 0.9992], ["S", 0.8396, 0.8106, 0.1246], ["W", 0.3397, 0.4776, 0.061], ["S", 0.0062, 0.1436, 0.9981], ["S", 0.0062, 0.1448, 0.1239], ["W", 0.5062, 0.8108, 0.0607], ["S", 0.174, 0.4782, 0.9976], ["S", 0.1728, 0.4777, 0.1236], ["W", 0.5063, 0.3109, 0.061], ["S", 0.1722, 0.9766, 0.9985], ["S", 0.1731, 0.9776, 0.1241], ["W", 0.6722, 0.6436, 0.0619], ["S", 0.3397, 0.3107, 0.998], ["S", 0.3397, 0.3109, 0.124], ["W", 0.8394, 0.9768, 0.0612], ["S", 0.5068, 0.644, 0.9982], ["S", 0.5054, 0.6445, 0.1243], ["W", 0.674, 0.1447, 0.0606], ["S", 0.3398, 0.8114, 0.9977], ["S", 0.3392, 0.8105, 0.1237], ["W", 0.84, 0.4784, 0.0602], ["S", 0.5075, 0.1447, 0.9984], ["S", 0.507, 0.1444, 0.1237], ["W", 0.0057, 0.8103, 0.0613], ["S", 0.6721, 0.478, 0.998], ["S", 0.6734, 0.4766, 0.1241], ["W", 0.0072, 0.3115, 0.0603], ["S", 0.6736, 0.9772, 0.9977], ["S", 0.6723, 0.9774, 0.123], ["O", 0.1923, 0.8838, 0.5092], ["O", 0.1171, 0.295, 0.7295], ["O", 0.1019, 0.9175, 0.6093], ["O", 0.026, 0.8873, 0.4122], ["O", 0.7749, 0.9511, 0.2358], ["O", 0.9231, 0.6714, 0.3305], ["Ti", 0.0925, 0.4912, 0.499], ["Ti", 1.0, 0.9, 0.667], ["Ti", 0.7935, 0.8634, 0.2943], ["Ti", 0.4857, 0.079, 0.8446], ["Ti", 0.9429, 0.2949, 0.3735], ["O", 0.3769, 0.9886, 0.6498], ["O", 0.8066, 0.832, 0.6313], ["Hf", 0.1238, 0.5634, 0.6564], ["O", 0.559, 0.1001, 0.3054], ["O", 0.4527, 0.8869, 0.5558], ["Ti", 0.0512, 0.0729, 0.4149], ["O", 0.62, 0.5463, 0.6678], ["O", 0.0056, 0.0719, 0.6733], ["O", 0.4539, 0.3932, 0.3858], ["O", 0.5323, 0.9612, 0.8707], ["Ti", 0.6653, 0.2659, 0.3471], ["O", 0.4872, 0.8831, 0.2534], ["Ti", 0.4977, 0.525, 0.4418], ["Ti", 0.1676, 0.2708, 0.6651], ["Ti", 0.0069, 0.9402, 0.8286], ["O", 0.406, 0.1346, 0.5438], ["Ti", 0.3684, 0.1853, 0.3893], ["Ti", 0.2891, 0.0943, 0.7552], ["O", 0.2506, 0.5241, 0.5342], ["O", 0.878, 0.1858, 0.3016], ["O", 0.9524, 0.0671, 0.8002], ["O", 0.0184, 0.4587, 0.4266], ["Ti", 0.6946, 0.0439, 0.2657], ["O", 0.5508, 0.6921, 0.7291], ["O", 0.1133, 0.3857, 0.336], ["Hf", 0.6313, 0.95, 0.4124], ["O", 0.2021, 0.2025, 0.3709], ["O", 0.1153, 0.9257, 0.7264], ["Hf", 0.5865, 0.135, 0.5165], ["O", 0.6935, 0.3413, 0.499], ["O", 0.696, 0.6787, 0.2806], ["O", 0.8615, 0.2665, 0.7749], ["O", 0.7152, 0.0681, 0.4839], ["O", 0.3333, 0.5192, 0.4189], ["O", 0.3962, 0.3716, 0.49], ["O", 0.9922, 0.2086, 0.4258], ["O", 0.993, 0.5712, 0.529], ["Ti", 0.7043, 0.8132, 0.7732], ["O", 0.0941, 0.3694, 0.6304], ["O", 0.8347, 0.1813, 0.6726], ["O", 0.9692, 0.3117, 0.5281], ["O", 0.3893, 0.0196, 0.7797], ["O", 0.5528, 0.7515, 0.4558], ["O", 0.6327, 0.2527, 0.8315], ["Ti", 0.4961, 0.6286, 0.6635], ["O", 0.8741, 0.0918, 0.5871], ["O", 0.3583, 0.0974, 0.889], ["Hf", 0.8991, 0.1003, 0.5083], ["O", 0.0877, 0.1024, 0.4888], ["O", 0.4784, 0.9828, 0.454], ["O", 0.2405, 0.2092, 0.5856], ["Hf", 0.4126, 0.7126, 0.5149], ["O", 0.7694, 0.969, 0.7266], ["O", 0.9544, 0.9376, 0.897], ["O", 0.7604, 0.5609, 0.5847], ["Ti", 0.5879, 0.5308, 0.3252], ["O", 0.7424, 0.1591, 0.385], ["O", 0.2978, 0.0054, 0.3559], ["Ti", 0.4033, 0.8504, 0.6264], ["O", 0.6608, 0.6389, 0.3912], ["O", 0.2015, 0.842, 0.2787], ["Ti", 0.2853, 0.2004, 0.5167], ["O", 0.5532, 0.2348, 0.4026], ["Ti", 0.8769, 0.2713, 0.6074], ["O", 0.5853, 0.8903, 0.646], ["Hf", 0.2731, 0.8795, 0.4374], ["O", 0.8387, 0.9561, 0.4232], ["O", 0.4388, 0.2826, 0.7602], ["O", 0.5186, 0.2792, 0.6343], ["O", 0.2556, 0.7036, 0.4717], ["O", 0.6977, 0.1893, 0.5828], ["O", 0.4112, 0.5017, 0.3056], ["O", 0.8725, 0.5291, 0.8016], ["O", 0.6879, 0.9208, 0.3326], ["O", 0.201, 0.1083, 0.8174], ["O", 0.1838, 0.7253, 0.6054], ["O", 0.6603, 0.5947, 0.4952], ["Ti", 0.7746, 0.991, 0.6515], ["O", 0.2948, 0.0961, 0.4491], ["Ti", 0.3541, 0.1295, 0.6187], ["Ti", 0.2811, 0.4115, 0.3579], ["O", 0.9085, 0.4543, 0.6343], ["O", 0.6516, 0.8392, 0.8328], ["Ti", 0.9612, 0.5739, 0.3882], ["O", 0.363, 0.4335, 0.6729], ["O", 0.9115, 0.6905, 0.6855], ["O", 0.4299, 0.8552, 0.3678], ["O", 0.0915, 0.8309, 0.8285], ["O", 0.5422, 0.6728, 0.58], ["O", 0.7102, 0.1726, 0.2179], ["O", 0.7856, 0.8729, 0.5202], ["O", 0.9811, 0.9406, 0.3138], ["O", 0.3418, 0.6626, 0.6548], ["Ti", 0.0672, 0.8405, 0.3357], ["Ti", 0.3955, 0.9282, 0.3122], ["Ti", 0.9289, 0.1599, 0.7469], ["O", 0.8595, 0.597, 0.4393], ["O", 0.6167, 0.3852, 0.3099], ["Ti", 0.7802, 0.5212, 0.6585], ["Ti", 0.0779, 0.7768, 0.5571], ["O", 0.8637, 0.7907, 0.7823], ["O", 0.8591, 0.407, 0.3477], ["Hf", 0.8149, 0.7688, 0.4509], ["Ti", 0.7276, 0.7254, 0.5678], ["Ti", 0.7966, 0.5224, 0.5135], ["O", 0.9122, 0.7501, 0.5231], ["Ti", 0.4847, 0.3583, 0.6944], ["O", 0.6956, 0.3884, 0.7137], ["O", 0.2858, 0.1745, 0.6829], ["Hf", 0.0062, 0.7089, 0.7661], ["O", 0.1363, 0.7354, 0.3832], ["Ti", 0.7602, 0.3546, 0.7804], ["O", 0.1085, 0.6277, 0.7261], ["H", 0.9514, 0.239, 0.2756], ["H", 0.6823, 0.2431, 0.2167], ["H", 0.4727, 0.7907, 0.2451], ["H", 0.1705, 0.7802, 0.248], ["H", 0.2623, 0.1147, 0.8494], ["H", 0.8854, 0.9674, 0.9013], ["H", 0.5811, 0.9069, 0.8575], ["H", 0.2989, 0.0237, 0.9137]]}, "definitions": "The barrier for holes is the channel's valence edge less the insulator's, and that for electrons is the insulator's conduction edge less the channel's. By our own rule, the glass's valence edge passes over one filled level for every 20 anions, which in oxides usually puts it 0.2 to 0.7 eV under the highest, and with nitrogen can put it further. Its conduction edge passes over up to as many empty levels that are spread over fewer than ten atoms.", "run_times": ["r²SCAN and HSE06 on the channel in our DFT code, 2 runs (3 to 12 atoms): 22 to 28 s each on 16 vCPUs (AMD EPYC, Intel Xeon).", "melt, quench and vibrations of the glass with PET-MAD, 6 runs (105 atoms): 1,801 to 2,863 s each on 4 vCPUs (AMD EPYC).", "r²SCAN relaxation of the glass in our DFT code, 6 runs (105 atoms): 238 to 705 s each on 16 vCPUs (AMD EPYC, Intel Xeon).", "levels of the glass in our DFT code, once with HSE06 and twice with dielectric-dependent PBE0, 6 runs (105 atoms): 349 to 1,155 s each on 16 vCPUs (AMD EPYC, Intel Xeon).", "melt and quench of the film with PET-MAD, 16 runs (132 atoms): 1,575 to 3,360 s each on 4 vCPUs (AMD EPYC).", "relaxation of the sheet on the film with PET-MAD and D3, 16 runs (168 atoms): 406 to 713 s each on 4 vCPUs (AMD EPYC).", "r²SCAN+rVV10 relaxation of the stack in our DFT code, 16 runs (168 atoms): 66 to 275 s each on 16 vCPUs (AMD EPYC, Intel Xeon)."]}